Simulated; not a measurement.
{"material": "amorphous SiO₂/largely crystalline HfO₂ with an oxide layer of 75% Pb and 25% Th", "family": "dipole layers between amorphous silica and largely crystalline hafnia", "design": {"dopant": "Pb", "codopant": "Th", "share": 25}, "added_cations_1e14_per_cm2": {"Pb": 5.44, "Th": 1.81}, "method": "Learned potentials made this structure. NEP89 quenched the two films, and PET-MAD relaxed them, and then, with every mass set to 25 u, melted the middle of the stack at 5000 K, held it at 3200 K for 4.5 ps, cooled it to 1400 K in 9 ps and then to 100 K, and relaxed it. r²SCAN at 500 eV (PAW, Γ point, dipole correction) then relaxed it for up to 12 steps, towards 0.12 eV/Å. Atoms tagged 0 stayed where the potentials put them, and those tagged 2 moved as one body. The undoped stacks' and crystalline oxides' values were calculated beforehand in the DFT code, with the same PAW files. A threshold shift is the vacuum step of a blank, which is the same stack with a layer of HfO₂, less this stack's.", "check_against_measurements": "This method missed its check: for six elements, differences between mean shifts were 0.32 V off, where 0.25 was allowed and predicting no change gives 0.44. That supports a large change's direction, and not its size. The other quantities are unchecked. No measured shift was compared for Pb. No measured shift was compared for Th.", "limits": "There is no silicon channel, gate metal or fixed charge, and the layer was put at the interface by hand. The potentials have no explicit long-range electrostatics. PET-MAD's energies favour large dipoles more than r²SCAN's do, so it probably exaggerates differences between layers. The slab's free faces can set its gap. The melt's height is fixed by an assumed volume for each oxide, which the added thickness mostly repeats.", "note": "This is one small glass. Its step scatters from glass to glass by 0.6 to 1.2 V, depending on the layer, so only the mean of many is a prediction. A state's shares are as the DFT code divides it among the atoms, and another division would give other shares.", "zero_of_the_shifts": "The blank only adds HfO₂ to HfO₂, which should shift nothing, yet its vacuum step lies 0.26 ± 0.05 V from that of the stack with no layer, for an unknown cause. So the zero of these shifts is unsure by about that much, and those from the blank were mostly more negative than the measured ones.", "threshold_shift_of_all_cells_V": {"mean": -0.705, "standard_error": 0.078, "cells": 128, "mean_from_the_stack_with_no_layer": -0.44}, "r2SCAN": {"vacuum_step_hafnia_less_silica_eV": -1.128, "slab_gap_eV": 3.467, "highest_filled_state_shares": {"O": 0.68, "Si": 0.01, "Hf": 0.03, "Pb": 0.25, "Th": 0.03}, "lowest_empty_state_shares": {"O": 0.42, "Si": 0.0, "Hf": 0.44, "Pb": 0.13, "Th": 0.01}, "threshold_shift_V": -0.017, "largest_force_left_eV_per_angstrom": 0.059, "dopants": {"Pb": {"effective_coordination_number": 3.41, "oxygen_bond_angstrom": 2.348, "share_of_its_oxygens_on_Si": 0.35, "share_of_its_oxygens_on_Hf": 0.7}, "Th": {"effective_coordination_number": 5.11, "oxygen_bond_angstrom": 2.284, "share_of_its_oxygens_on_Si": 0.45, "share_of_its_oxygens_on_Hf": 0.55}}, "Si_O_Si_bridges": 43, "oxygens_on_one_Si": 10, "O_O_bonds": 0}, "structure_from_the_learned_potentials": {"cell_angstrom": [10.5, 10.5, 30.0], "elements": "O O O O O O O O O Si O O Si Si O Si Si Si O O O O O O O Si O O O O O Si O O O O O O O O O O Si Si Si O Si O O O Si O O O Si Si O O Si Si Si O Si O Si Si O O Si O Si Si O Hf O O Hf Hf Hf O O Hf Hf O O O O Hf O O O O Hf Hf Hf Hf Hf O O O O Hf Hf O O O Hf O Hf O O O Hf Hf O O Hf O O Hf O Hf O O O Hf Hf O O O O O O Hf O O O O O O O O O O O Pb O O Th O Pb O Pb O Pb O Pb Pb Th O O O", "tags": "011011101101010001010010001001110010000111001101111111010001000001001111211122121221111211221111112221122222122211212222221212211111221222121111111111111111111111", "positions_angstrom": [[2.528, 2.356, 7.991], [2.7, 8.016, 11.219], [9.13, 0.374, 10.624], [9.384, 2.866, 5.718], [2.156, 2.384, 12.04], [0.779, 4.515, 11.504], [9.764, 4.359, 15.845], [5.701, 1.542, 8.376], [4.561, 2.002, 10.755], [1.527, 7.98, 10.09], [9.777, 0.232, 5.988], [0.439, 6.992, 10.736], [1.121, 2.605, 8.765], [0.532, 3.421, 15.475], [4.651, 5.591, 5.449], [5.046, 5.304, 8.603], [5.757, 1.38, 6.764], [10.349, 0.111, 9.606], [10.267, 6.33, 7.804], [0.363, 1.911, 15.985], [6.161, 8.542, 8.106], [0.676, 4.146, 8.609], [7.273, 2.284, 10.502], [8.3, 8.687, 6.437], [2.06, 7.514, 8.589], [2.782, 2.344, 6.373], [3.248, 0.018, 11.888], [6.246, 7.569, 5.663], [6.214, 5.723, 7.571], [7.198, 8.334, 13.695], [0.933, 9.479, 10.041], [10.15, 5.689, 11.301], [2.756, 3.814, 5.685], [6.211, 10.37, 6.289], [9.703, 2.492, 12.007], [10.495, 1.789, 7.924], [9.468, 9.701, 8.443], [2.093, 6.323, 6.28], [4.251, 1.66, 6.15], [4.66, 9.231, 10.026], [0.866, 1.5, 9.963], [6.76, 7.947, 10.857], [6.706, 8.83, 6.609], [8.045, 3.649, 6.305], [3.866, 9.121, 11.428], [1.814, 4.197, 16.222], [3.29, 5.213, 6.267], [4.923, 8.585, 12.564], [0.807, 3.478, 13.884], [4.913, 6.633, 9.527], [3.603, 1.617, 12.032], [5.548, 4.008, 9.435], [7.624, 0.959, 12.733], [6.114, 6.109, 12.74], [1.117, 7.121, 7.318], [8.41, 1.548, 11.485], [1.428, 1.684, 5.724], [7.371, 4.934, 5.477], [9.78, 4.975, 8.57], [0.713, 3.106, 12.309], [6.162, 5.963, 5.966], [6.855, 2.518, 6.328], [9.676, 9.382, 6.872], [8.59, 4.231, 7.745], [10.389, 1.69, 6.292], [5.706, 8.066, 9.58], [3.717, 4.89, 7.797], [0.492, 8.458, 6.627], [6.305, 7.651, 12.43], [9.208, 5.216, 10.047], [5.791, 2.43, 9.77], [7.735, 7.776, 15.206], [3.5, 9.128, 24.551], [8.556, 4.28, 19.522], [7.446, 2.882, 20.364], [0.424, 8.014, 20.265], [1.751, 2.727, 24.121], [1.751, 7.976, 24.119], [3.116, 4.329, 17.936], [7.002, 6.687, 24.488], [10.047, 2.774, 19.82], [3.5, 5.312, 23.021], [5.251, 7.975, 24.12], [8.486, 8.632, 19.601], [2.613, 2.891, 19.168], [10.47, 5.467, 20.924], [7.274, 5.703, 20.688], [0.004, 0.062, 23.02], [1.273, 0.466, 18.66], [9.347, 7.594, 15.148], [10.498, 3.878, 24.545], [5.249, 9.442, 22.732], [1.489, 1.637, 20.236], [5.967, 5.52, 17.081], [5.221, 6.592, 20.234], [10.356, 9.526, 18.953], [4.007, 9.526, 19.453], [4.727, 5.226, 18.778], [0.002, 6.688, 24.487], [3.502, 1.438, 24.494], [1.751, 4.191, 22.729], [6.928, 9.103, 18.376], [3.247, 8.326, 15.978], [8.753, 9.446, 22.728], [1.753, 1.465, 22.539], [8.754, 6.717, 22.533], [8.751, 2.725, 24.114], [0.002, 9.129, 24.545], [8.628, 1.249, 20.433], [6.998, 3.876, 24.54], [5.247, 1.463, 22.533], [7.002, 1.436, 24.484], [9.104, 7.023, 20.506], [1.832, 6.459, 20.399], [5.251, 6.714, 22.536], [4.556, 4.046, 16.507], [5.249, 2.726, 24.114], [8.75, 4.194, 22.726], [8.756, 1.466, 22.532], [0.0, 5.311, 23.019], [1.753, 6.713, 22.536], [7.001, 0.06, 23.018], [10.437, 0.267, 20.866], [3.501, 3.879, 24.547], [4.582, 9.555, 15.312], [7.0, 5.311, 23.019], [3.501, 0.061, 23.025], [1.797, 9.648, 15.244], [5.486, 10.487, 18.439], [1.812, 5.799, 18.46], [3.499, 5.4, 20.964], [3.225, 0.389, 20.73], [1.754, 9.44, 22.727], [8.752, 7.978, 24.116], [6.958, 0.326, 20.932], [3.5, 6.686, 24.491], [0.001, 1.437, 24.491], [5.248, 4.193, 22.725], [3.378, 7.728, 20.139], [7.001, 9.127, 24.544], [8.686, 0.292, 18.571], [1.744, 6.969, 15.168], [7.393, 4.277, 17.92], [0.16, 8.416, 17.431], [6.93, 1.504, 15.624], [3.494, 5.091, 14.633], [4.431, 1.797, 13.394], [7.171, 6.264, 15.517], [0.097, 6.35, 16.758], [9.286, 6.048, 18.727], [2.348, 0.883, 16.478], [3.094, 9.058, 17.772], [5.356, 2.016, 20.273], [5.699, 8.556, 20.084], [0.529, 8.504, 13.835], [7.324, 8.871, 16.34], [8.502, 2.153, 16.915], [7.694, 4.764, 13.55], [6.014, 0.298, 14.221], [6.309, 7.118, 18.262], [9.292, 5.977, 12.607], [4.335, 6.588, 16.1]]}, "structure_after_r2SCAN": {"cell_angstrom": [10.5, 10.5, 30.0], "elements": "O O O O O O O O O Si O O Si Si O Si Si Si O O O O O O O Si O O O O O Si O O O O O O O O O O Si Si Si O Si O O O Si O O O Si Si O O Si Si Si O Si O Si Si O O Si O Si Si O Hf O O Hf Hf Hf O O Hf Hf O O O O Hf O O O O Hf Hf Hf Hf Hf O O O O Hf Hf O O O Hf O Hf O O O Hf Hf O O Hf O O Hf O Hf O O O Hf Hf O O O O O O Hf O O O O O O O O O O O Pb O O Th O Pb O Pb O Pb O Pb Pb Th O O O", "tags": "011011101101010001010010001001110010000111001101111111010001000001001111211122121221111211221111112221122222122211212222221212211111221222121111111111111111111111", "positions_angstrom": [[2.528, 2.356, 7.991], [2.611, 8.068, 11.221], [9.135, 0.425, 10.615], [9.384, 2.866, 5.718], [2.152, 2.57, 11.893], [0.746, 4.699, 11.483], [9.548, 4.679, 15.504], [5.701, 1.542, 8.376], [4.559, 2.021, 10.699], [1.478, 8.025, 10.054], [9.777, 0.232, 5.988], [0.31, 7.119, 10.667], [1.121, 2.605, 8.765], [0.329, 3.696, 15.323], [4.651, 5.591, 5.449], [5.046, 5.304, 8.603], [5.757, 1.38, 6.764], [10.339, 0.15, 9.584], [10.267, 6.33, 7.804], [0.083, 2.218, 15.903], [6.161, 8.542, 8.106], [0.676, 4.146, 8.609], [7.283, 2.318, 10.45], [8.3, 8.687, 6.437], [2.06, 7.514, 8.589], [2.782, 2.344, 6.373], [3.106, 0.132, 11.759], [6.246, 7.569, 5.663], [6.214, 5.723, 7.571], [7.045, 8.576, 13.587], [0.964, 9.544, 9.954], [10.062, 5.81, 11.268], [2.756, 3.814, 5.685], [6.211, 10.37, 6.289], [9.706, 2.623, 11.896], [10.495, 1.789, 7.924], [9.468, 9.701, 8.443], [2.093, 6.323, 6.28], [4.251, 1.66, 6.15], [4.525, 9.252, 9.939], [0.862, 1.525, 9.962], [6.646, 8.059, 10.843], [6.706, 8.83, 6.609], [8.045, 3.649, 6.305], [3.742, 9.226, 11.353], [1.539, 4.503, 16.114], [3.29, 5.213, 6.267], [4.78, 8.744, 12.515], [0.812, 3.568, 13.791], [4.877, 6.642, 9.508], [3.541, 1.708, 11.938], [5.56, 4.027, 9.436], [7.667, 1.082, 12.726], [5.952, 6.283, 12.774], [1.117, 7.121, 7.318], [8.427, 1.632, 11.448], [1.428, 1.684, 5.724], [7.371, 4.934, 5.477], [9.78, 4.975, 8.57], [0.702, 3.251, 12.212], [6.162, 5.963, 5.966], [6.855, 2.518, 6.328], [9.676, 9.382, 6.872], [8.59, 4.231, 7.745], [10.389, 1.69, 6.292], [5.617, 8.102, 9.555], [3.717, 4.89, 7.797], [0.492, 8.458, 6.627], [6.15, 7.808, 12.403], [9.166, 5.244, 10.023], [5.801, 2.448, 9.748], [7.588, 8.097, 15.098], [3.21, 9.482, 24.335], [8.27, 4.619, 19.31], [7.162, 3.211, 20.131], [0.13, 8.357, 20.058], [1.461, 3.082, 23.905], [1.461, 8.331, 23.902], [2.85, 4.656, 17.765], [6.713, 7.042, 24.271], [9.793, 3.11, 19.642], [3.21, 5.667, 22.804], [4.961, 8.33, 23.903], [8.208, 8.966, 19.384], [2.356, 3.216, 18.996], [10.188, 5.815, 20.713], [6.994, 6.052, 20.477], [-0.286, 0.417, 22.804], [1.069, 0.747, 18.486], [9.197, 7.975, 14.996], [10.209, 4.232, 24.328], [4.96, 9.797, 22.515], [1.198, 1.975, 20.036], [5.705, 5.914, 16.896], [4.924, 6.977, 20.03], [10.085, 9.858, 18.744], [3.684, 9.886, 19.232], [4.429, 5.65, 18.557], [-0.288, 7.043, 24.271], [3.212, 1.792, 24.277], [1.462, 4.546, 22.513], [6.64, 9.512, 18.218], [3.05, 8.652, 15.732], [8.463, 9.801, 22.511], [1.463, 1.82, 22.323], [8.464, 7.072, 22.317], [8.461, 3.08, 23.898], [-0.288, 9.484, 24.329], [8.346, 1.591, 20.226], [6.708, 4.231, 24.324], [4.958, 1.818, 22.317], [6.712, 1.791, 24.268], [8.815, 7.355, 20.278], [1.549, 6.817, 20.19], [4.961, 7.069, 22.319], [4.275, 4.444, 16.314], [4.959, 3.081, 23.898], [8.46, 4.549, 22.51], [8.466, 1.821, 22.315], [-0.29, 5.666, 22.803], [1.464, 7.068, 22.319], [6.711, 0.414, 22.802], [10.15, 0.601, 20.657], [3.211, 4.234, 24.33], [4.369, 9.94, 15.183], [6.71, 5.666, 22.802], [3.211, 0.416, 22.808], [1.594, 9.961, 14.991], [5.168, 10.889, 18.262], [1.568, 6.155, 18.258], [3.206, 5.752, 20.749], [2.963, 0.75, 20.544], [1.464, 9.795, 22.511], [8.462, 8.333, 23.899], [6.686, 0.648, 20.704], [3.211, 7.041, 24.274], [-0.289, 1.792, 24.274], [4.958, 4.547, 22.508], [3.083, 8.105, 19.976], [6.712, 9.482, 24.328], [8.392, 0.627, 18.358], [1.549, 7.255, 14.981], [7.085, 4.647, 17.735], [-0.068, 8.746, 17.247], [6.782, 1.947, 15.496], [3.32, 5.41, 14.396], [4.35, 1.882, 13.303], [7.094, 6.58, 15.452], [-0.115, 6.666, 16.566], [9.029, 6.372, 18.499], [2.124, 1.181, 16.249], [2.867, 9.305, 17.542], [5.046, 2.345, 20.018], [5.385, 8.941, 19.869], [0.35, 8.766, 13.601], [7.115, 9.252, 16.148], [8.301, 2.553, 16.81], [7.601, 4.941, 13.56], [5.984, 0.521, 14.191], [6.043, 7.518, 18.065], [9.195, 6.119, 12.559], [4.234, 6.987, 15.749]]}, "run_times": ["melt and quench of 2 cells with the learned potential PET-MAD, 64 runs (162 atoms): 2,107 to 6,017 s each on 4 vCPUs (AMD EPYC, Intel Xeon).", "r²SCAN relaxation, 128 runs (162 atoms): 150 to 1,161 s each on 16 vCPUs (AMD EPYC, Intel Xeon).", "HSE06 single point, 4 runs (162 atoms): 513 to 1,019 s each on 16 vCPUs (AMD EPYC, Intel Xeon)."]}